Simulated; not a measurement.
{"formula": "HgCd3Te4", "space_group": "P-4m2", "property": "point defect", "of": {"defect": "In on Cd's site", "site": ["Cd", "2f", 0.5, 0.5, 0.2501]}, "method": {"name": "HSE06 supercell at one k-point, with the atoms held where r²SCAN+rVV10 left them after a search in PBEsol, and corrected for its size", "program": "VASP 6.6.1, with our DFT code for the band gap and the permittivities, and pydefect 0.10.1 for the correction", "known_error": "Twenty donors' levels were 0.13 eV from measured ones on average, but the eight deeper than 0.1 eV were 0.3 off and the worst 1.2."}, "notes": ["Only the nearest neighbours are listed, so longer bonds may be left out.", "A shallow level's depth isn't the hybrid's own, since the model takes its mass and permittivity from the study in r²SCAN.", "The remaining notes are on the crystal's structure and ground state.", "The ground state's two gaps alone don't show whether spin–orbit coupling has inverted the bands.", "Without spin–orbit coupling, a narrow gap in r²SCAN+rVV10 of a compound of Sb, Te, Hg or Tl can be too wide as well as too narrow.", "With spin–orbit coupling a gap in r²SCAN+rVV10 is usually too narrow, unless the bands are inverted, so it needn't be nearer the real one than the gap without."], "caution": "Some of these results are doubtful; see the notes after them.", "structure": {"cell": {"a": 4.611, "c": 13.03}, "sites": [["Hg", "1a", 0, 0, 0], ["Cd", "1d", 0, 0, 0.5], ["Cd", "2f", 0.5, 0.5, 0.2501], ["Te", "2g", 0, 0.5, 0.1256], ["Te", "2g", 0, 0.5, 0.625]], "relaxed_in": "r²SCAN+rVV10", "starting_structure": "a calculated one from the Alexandria database"}, "values": {"host_band_gap_eV": 1.11, "stable_charges": [1, 0], "transition_levels": [{"charges": "+1/0", "above_valence_band_eV": 1.11, "below_conduction_band_eV": 0.0, "kind": "shallow donor"}]}, "ground_state": {"method": "r²SCAN+rVV10", "program": "our DFT code", "energy_above_hull_meV_per_atom": 3, "magnetic_order": "none"}, "notes_on_the_results": {"notes": ["Charges from +1 to −1 were calculated, in a supercell of 48 atoms whose images lie 10.3 Å apart. There, at one mean-value k-point, away from Γ, VASP relaxed ten defect structures with PBEsol, and then, with r²SCAN+rVV10, the best at each charge that the defect held. A relaxation stops, often at its first step in the second functional, once it is predicted to gain under 4 meV more in the first or 8 meV in the second, and that gain is counted. One that runs out of steps may have up to 50 meV left. The size correction (after Kumagai and Oba) uses a static permittivity of 12.3 to 13.4 by axis. Of two sites it is on the one that is lowest at a charge of +1, by 0.05 eV in PBEsol. Its other charges were started only there, and on another site its levels may differ.", "VASP then ran HSE06 on two of the defect's structures and on the perfect cell, with the atoms held. Those are the states that were stable in r²SCAN or might become so, and the hybrid hasn't tested any other charge. The valence-band top is the perfect cell's highest level, moved by r²SCAN's step from its k-point to the true top, and the gap of 1.1 eV is HSE06's by our DFT code. These values leave out spin–orbit coupling, which narrows the ground state's gap by 0.25 eV.", "As the Fermi level rises through the gap, the defect's charge goes from +1 to 0. (+1/0) is shallow: no deeper state of its electron was found, and a hydrogen-like model with a calculated band mass of 0.086 free-electron masses binds it by under 0.01 eV. No negative state was found to be stable in the gap.", "Counting from the valence-band top, the study from r²SCAN+rVV10's energies, in the same gap, has (+1/0) shallow, under 0.01 eV from the conduction-band bottom by a hydrogen-like model.", "At a charge of +1, it has 4 Te at 2.83 Å, where Cd had 4 Te at 2.82 Å."]}, "run_times": {"this_property": ["Our DFT code, r²SCAN single point, 2 runs (8 atoms): 8 s (32 k-points) and 12 s (128 k-points) on 4 vCPUs (AMD EPYC).", "Our DFT code, r²SCAN single point with band energies, 3 runs (8 atoms): from 11 s (100 k-points, bands at 3 k-points) to 29 s (100 k-points, bands at 63 k-points) on 4 vCPUs (AMD EPYC), summing to 52 s.", "Our DFT code, HSE06 single point (8 atoms, 50 k-points): 45 s on 16 vCPUs (AMD EPYC).", "Our DFT code, r²SCAN DFPT Γ-point phonons, permittivity and Born charges with their ground state (8 atoms, 128 k-points, further k-points of its own for the field's response): 83 s on 16 vCPUs (AMD EPYC).", "pydefect, finite-size charge corrections, 10 runs: 2 to 3 s each on 4 vCPUs, summing to 24 s.", "Its runs, timed or not, include those on the perfect crystal, and the semilocal search for the defect's structures."]}}